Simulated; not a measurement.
{"subject": "Diffusion of one Sb adatom at an A step (with a square microfacet) of Pt(111)", "series": ["Adatoms at an A step (with a square microfacet) of Pt(111), in which the adatom changes", "Sb adatoms at an A step (with a square microfacet) of metals' close-packed faces, in which the substrate's metal changes"], "substrate": "The cell has Pt₈₀ and one adatom, in 11.08 × 11.42 Å at 90°, and is 24.5 Å high. It was cut from the fcc crystal (a = 3.918 Å in PBEsol), with close-packed rows along x, and its lowest 40 atoms are held. The slab is the vicinal (3 2 2) face, whose straight steps have no kinks and lie only four or five rows apart. The clean slab was relaxed in each semilocal method, also from one random shake, which found nothing lower by over 0.02 eV. No other reconstruction was tried, whatever the real face does.", "method": {"PBEsol": "Plane-wave PAW in the DFT code, with a cutoff of 420 eV (the middle of a smooth one), 3 × 3 k-points centred on Γ, Gaussian smearing of 0.15 eV extrapolated to zero, and a dipole correction. Sites and saddles were run without spin, unless a test of each found a lower magnetic state. Each site and saddle is converged to 0.03 eV/Å on DFT's own forces, and each saddle's DFT curvature along its path is negative or nearly zero, unless a doubt says otherwise. Forces had an SCF tolerance of 1e-6 eV an atom, which is looser than the default. Each energy had the default, and the program's search for lower electronic states. In a magnetic slab that search keeps the order of the slab's moments.", "r²SCAN+rVV10": "Converged in the same way at its own lattice constant (+0.2%), with a cutoff of 570 eV. Its points began at PBEsol's, and it had no search of its own for other sites or paths.", "RPBE": "Converged in the same way at its own lattice constant (+1.9%), with a cutoff of 420 eV. Its points began at PBEsol's, and it had no search of its own for other sites or paths.", "search": "The learned potential PET-MAD-S v1.6.0 and then PET-OMAD-S v1.0.0, corrected to this case's 38 PBEsol points, proposed the structures. From 19 unlike places it found 8 sites and traced 9 paths between sites, and 5 exchanges with one surface atom, of which DFT followed the lowest if it came within about 0.6 eV of the hops. Every energy here is DFT's, but which sites a saddle joins, and the stability of each point in other directions, rest on that corrected potential.", "left_out": "The energies have no zero-point or thermal part, and no spin–orbit coupling. The cell is neutral, and the surface has no defects but those named."}, "known_errors": ["Against 5 measured barriers along steps, r²SCAN+rVV10's median error is 35% (0.27 eV), and against 10 measured Ehrlich–Schwoebel barriers it is 0.15 eV (120% of their mean size), with 0.68 eV the worst. PBEsol's are 39% and 136%, and RPBE's 30% and 98%. Always guessing the median measured value would err by 18% and 0.05 eV (44%), so both miss our marks. It was noticed afterwards that one measured descent probably counts from a trap at the step's brink. Counted so, r²SCAN+rVV10's median error falls to 0.10 eV (85%), which still misses. Real steps have kinks, at which descent can be easier. On flat faces, mostly of metals, r²SCAN+rVV10's barriers have a median error of 26% against 87 measurements, which misses our mark of 20%.", "Against 26 measured adsorption energies of metal atoms, nearly all on metals, r²SCAN+rVV10's median error is 26% (0.53 eV; always guessing the measured median gives 15%), and it binds too strongly in 21. That misses our mark of 10%.", "A harder search from other starts, begun on another potential, was made for 7 random cases of this sort (1 slower one had not ended, and may do worse). It changed none of 27 barriers by over 0.03 eV, and 1 more had a value in only one of the searches. Rearranged structures are only met by chance, and it met one over 0.1 eV below the usual search's lowest in none of those cases.", "In 4 random cases at steps, one more layer with a finer k-mesh and more vacuum changed barriers by a mean of 0.02 eV (4% of their mean size) and at most 0.05 eV, and adsorption energies by a mean of 0.01 eV (1% or less of their mean size) and at most 0.01 eV. It changed one case's Ehrlich–Schwoebel barriers by more, from +0.09 to -0.06 eV by a hop, and from -0.07 to -0.16 by exchange. Wider terraces weren't tried. "], "meanings": "An adsorption energy is from the clean slab and the free atom, and is negative where the atom binds. The terrace's hop runs along the step, between the first and second rows behind the edge's own. A barrier for descending counts from the lowest site at the brink, or from the terrace's if the brink has none. An Ehrlich–Schwoebel barrier is the descent's saddle less that of the terrace's hop. In an exchange the adatom takes the place of an atom of the edge, and pushes it out to the step's foot. Exchange on the terrace and along the foot isn't covered, though on some (100) faces it is the terrace's easier move.", "doubts": ["Some of these results are doubtful; see the notes after them."], "energies_eV": {"barrier for hopping on the terrace": {"PBEsol": 0.272, "r²SCAN+rVV10": 0.296, "RPBE": 0.26}, "barrier for hopping along the step's foot": {"PBEsol": 0.672, "r²SCAN+rVV10": 0.664, "RPBE": 0.614}, "barrier for descending by a hop": {"PBEsol": 0.614, "r²SCAN+rVV10": 0.617, "RPBE": 0.556}, "Ehrlich–Schwoebel barrier, by a hop": {"PBEsol": 0.19, "RPBE": 0.157}, "barrier for descending by exchange": {"PBEsol": 0.597, "r²SCAN+rVV10": 0.544, "RPBE": 0.478}, "Ehrlich–Schwoebel barrier, by exchange": {"PBEsol": 0.173, "RPBE": 0.079}, "energy at the step's foot, from the terrace": {"PBEsol": -0.806, "RPBE": -0.615}, "adsorption energy at the step's foot": {"PBEsol": -5.853, "r²SCAN+rVV10": -5.627, "RPBE": -4.667}}, "agreement_between_methods": ["The barrier for hopping along the step's foot spans 0.058 eV among these 3 methods, or 9% of their mean size.", "The adsorption energy at the step's foot spans 1.186 eV among these 3 methods, or 22% of their mean size.", "Of descent by a hop and descent by exchange, descent by exchange is lower in r²SCAN+rVV10 and RPBE, while the two lie within 0.02 eV in PBEsol.", "They agree on the sign of each energy that more than one of them gives."], "rates_per_second": {"about": "At 25, 100, 250 and 400 °C, for crossing one copy of that saddle from the site that its barrier counts from, by transition-state theory with no tunnelling or recrossing. Every method takes PBEsol's prefactors, which treat the adatom alone, on a held slab, as a quantum harmonic oscillator. The prefactors haven't been checked against measurements, and an error of 0.1 eV in a barrier changes a rate 49-fold at 25 °C and 5.6-fold at 400 °C.", "hopping on the terrace": {"prefactor": "2.4e12, 2.4e12, 2.4e12, 2.4e12 (from vibrations of 2.9, 3.1 and 5.8 THz at the site, and 3.8 and 5.8 THz across the saddle)", "PBEsol": "6.0e7, 5.1e8, 5.7e9, 2.2e10", "r²SCAN+rVV10": "2.4e7, 2.4e8, 3.4e9, 1.4e10", "RPBE": "9.6e7, 7.4e8, 7.5e9, 2.7e10", "fastest_over_slowest": "4.1, 3.1, 2.2, 1.9"}, "hopping along the step's foot": {"prefactor": "2.9e12, 2.9e12, 2.9e12, 2.9e12 (from vibrations of 3.1, 3.1 and 4.6 THz at the site, and 3.0 and 5.2 THz across the saddle)", "PBEsol": "1.3e1, 2.4e3, 9.7e5, 2.7e7", "r²SCAN+rVV10": "1.7e1, 3.1e3, 1.2e6, 3.1e7", "RPBE": "1.2e2, 1.5e4, 3.5e6, 7.3e7", "fastest_over_slowest": "9.6, 6.1, 3.6, 2.7"}, "descending by a hop": {"prefactor": "2.2e12, 2.2e12, 2.2e12, 2.2e12 (from vibrations of 2.8, 3.0 and 5.7 THz at the site, and 3.8 and 5.7 THz across the saddle)", "PBEsol": "9.1e1, 1.1e4, 2.6e6, 5.5e7", "r²SCAN+rVV10": "8.1e1, 1.0e4, 2.5e6, 5.2e7", "RPBE": "8.7e2, 6.7e4, 9.5e6, 1.5e8", "fastest_over_slowest": "11, 6.7, 3.9, 2.9"}, "descending by exchange": {"prefactor": "2.4e12, 2.4e12, 2.4e12, 2.4e12 (assumed to be that for hopping on the terrace, so these rates may be tenfold off or more)", "PBEsol": "1.9e2, 2.1e4, 4.2e6, 8.1e7", "r²SCAN+rVV10": "1.5e3, 1.1e5, 1.4e7, 2.0e8", "RPBE": "2.0e4, 8.4e5, 5.9e7, 6.3e8", "fastest_over_slowest": "1.0e2, 40, 14, 7.8"}}, "sites_and_saddles_in_PBEsol": {"terrace site": {"nearest_neighbours_A": "3 Pt at 2.56", "distance_beyond_the_edge's_row_A": -3.84, "height_over_the_edge's_row_A": 2.18, "most_displaced_atom_of_the_slab": "Pt, by 0.14 Å", "adatom's_Bader_charge_e": 0.79, "adatom's_Hirshfeld_moment_muB": 0.0, "change_in_the_work_function_eV": -0.46, "atoms_around_the_adatom_A": "Sb 0.00 0.00 0.00; Pt 0.00 -2.00 -1.60; Pt -1.46 0.38 -2.07; Pt 1.46 0.38 -2.07; Pt 0.00 2.66 -2.57; Pt -2.81 -1.96 -1.68; Pt 2.81 -1.96 -1.68"}, "saddle on the terrace": {"energy_over_the_terrace_site_eV": 0.272, "nearest_neighbours_A": "2 Pt at 2.51, 2 Pt at 2.98", "distance_beyond_the_edge's_row_A": -3.41, "height_over_the_edge's_row_A": 2.14, "most_displaced_atom_of_the_slab": "Pt, by 0.20 Å", "adatom's_Bader_charge_e": 0.77, "adatom's_Hirshfeld_moment_muB": 0.0, "change_in_the_work_function_eV": -0.46, "adatom's_rough_share_of_the_motion_along_the_path": 0.9, "atoms_around_the_adatom_A": "Sb 0.00 0.00 0.00; Pt 0.75 -1.66 -1.73; Pt -0.77 0.88 -2.22; Pt 2.03 0.77 -2.04; Pt -2.06 -1.46 -1.59; Pt 0.68 3.11 -2.63; Pt -0.73 -3.86 -1.42; Pt 3.49 -1.54 -1.74"}, "site at the brink": {"energy_over_the_terrace_site_eV": -0.152, "nearest_neighbours_A": "2 Pt at 2.56, 1 Pt at 2.59", "distance_beyond_the_edge's_row_A": -0.5, "height_over_the_edge's_row_A": 2.07, "most_displaced_atom_of_the_slab": "Pt, by 0.15 Å", "adatom's_Bader_charge_e": 0.71, "adatom's_Hirshfeld_moment_muB": 0.0, "change_in_the_work_function_eV": -0.42, "atoms_around_the_adatom_A": "Sb 0.00 0.00 0.00; Pt 1.45 -1.01 -1.85; Pt -1.45 -1.01 -1.85; Pt 0.00 1.41 -2.18; Pt 2.79 1.35 -2.26; Pt -2.79 1.35 -2.26"}, "saddle of the descent by a hop": {"energy_over_the_terrace_site_eV": 0.462, "nearest_neighbours_A": "2 Pt at 2.48", "distance_beyond_the_edge's_row_A": 1.26, "height_over_the_edge's_row_A": 1.72, "most_displaced_atom_of_the_slab": "Pt, by 0.18 Å", "adatom's_Bader_charge_e": 0.69, "adatom's_Hirshfeld_moment_muB": 0.0, "change_in_the_work_function_eV": -0.48, "adatom's_rough_share_of_the_motion_along_the_path": 0.99, "atoms_around_the_adatom_A": "Sb 0.00 0.00 0.00; Pt -1.49 0.78 -1.83; Pt 1.49 0.78 -1.83; Pt 0.00 3.12 -2.26; Pt -1.39 -1.42 -3.49; Pt 1.39 -1.42 -3.49"}, "saddle of the descent by exchange": {"energy_over_the_terrace_site_eV": 0.445, "nearest_neighbours_A": "1 Pt at 2.50, 1 Pt at 2.56, 1 Pt at 2.71, 1 Pt at 2.91", "distance_beyond_the_edge's_row_A": -0.41, "height_over_the_edge's_row_A": 1.5, "most_displaced_atom_of_the_slab": "Pt, by 1.43 Å, with its neighbours 1 Sb at 2.50, 1 Pt at 2.52, 1 Pt at 2.53, 1 Pt at 2.78, 1 Pt at 2.92 Å", "adatom's_Bader_charge_e": 0.73, "adatom's_Hirshfeld_moment_muB": 0.0, "change_in_the_work_function_eV": -0.3, "adatom's_rough_share_of_the_motion_along_the_path": 0.33, "atoms_around_the_adatom_A": "Sb 0.00 0.00 0.00; Pt -1.27 -1.85 -1.10; Pt 0.90 1.61 -1.77; Pt 2.25 -0.74 -1.31; Pt -1.87 1.48 -1.67; Pt 0.84 -0.68 -3.56; Pt -3.52 -0.73 -1.30; Pt -1.87 -0.68 -3.54"}, "site at the step's foot": {"energy_over_the_terrace_site_eV": -0.806, "nearest_neighbours_A": "2 Pt at 2.66, 2 Pt at 2.70, 1 Pt at 2.82", "distance_beyond_the_edge's_row_A": 2.4, "height_over_the_edge's_row_A": 0.12, "most_displaced_atom_of_the_slab": "Pt, by 0.14 Å", "adatom's_Bader_charge_e": 0.79, "adatom's_Hirshfeld_moment_muB": 0.0, "change_in_the_work_function_eV": -0.23, "atoms_around_the_adatom_A": "Sb 0.00 0.00 0.00; Pt -1.46 0.01 -2.22; Pt 1.46 0.01 -2.22; Pt -1.41 2.24 -0.54; Pt 1.41 2.24 -0.54; Pt 0.00 -2.27 -1.66; Pt 0.00 2.39 -2.85; Pt -2.80 -2.31 -1.78; Pt 2.80 -2.31 -1.78"}, "saddle along the step's foot": {"energy_over_the_terrace_site_eV": -0.134, "nearest_neighbours_A": "1 Pt at 2.54, 1 Pt at 2.65, 1 Pt at 2.76, 1 Pt at 2.96", "distance_beyond_the_edge's_row_A": 2.95, "height_over_the_edge's_row_A": 0.05, "most_displaced_atom_of_the_slab": "Pt, by 0.25 Å", "adatom's_Bader_charge_e": 0.79, "adatom's_Hirshfeld_moment_muB": 0.0, "change_in_the_work_function_eV": -0.27, "adatom's_rough_share_of_the_motion_along_the_path": 0.92, "atoms_around_the_adatom_A": "Sb 0.00 0.00 0.00; Pt -0.45 0.59 -2.42; Pt 1.01 -1.75 -1.70; Pt -0.41 2.67 -0.57; Pt -1.78 -1.70 -1.66; Pt 2.40 0.56 -2.16; Pt 2.37 2.78 -0.60; Pt -3.23 0.57 -2.18"}}, "clean_surface": {"work_function_eV": {"PBEsol": 5.7, "r²SCAN+rVV10": 5.69, "RPBE": 5.43}, "largest_Hirshfeld_moment_of_an_atom_muB": {"PBEsol": 0.0, "r²SCAN+rVV10": 0.25, "RPBE": 0.0}}, "free_atom": {"moment_muB": {"PBEsol": 3.0, "r²SCAN+rVV10": 3.0, "RPBE": 3.0}}, "notes_on_the_results": {"doubts": ["The clean slab is magnetic in r²SCAN+rVV10 (up to 0.25 μB on an atom), but not in PBEsol and RPBE. That magnetism may be an error of the functional, which its values then carry."]}, "run_times": ["r²SCAN+rVV10 relaxation of a bulk metal in the DFT code (1 atoms): 10 s on 8 vCPUs (AMD EPYC).", "r²SCAN+rVV10 relaxation of a clean slab (80 atoms): 2,640 s on 16 vCPUs (AMD EPYC).", "PBEsol relaxation of a bulk metal in the DFT code (1 atoms): 7 s on 8 vCPUs (AMD EPYC).", "PBEsol relaxation of a clean slab, 2 runs (80 atoms): 131 to 319 s each on 16 vCPUs (AMD EPYC).", "search for sites and paths on the learned potential PET-MAD-S v1.6.0 (81 atoms): 227 s on 8 vCPUs (Intel Xeon).", "PBEsol single points that steer the search in the DFT code, 5 runs (81 atoms): 10 to 17 s each on one H100.", "search for sites and paths on the learned potential PET-OMAD-S v1.0.0, corrected to the DFT points so far, 4 runs (81 atoms): 145 to 306 s each on 8 vCPUs (AMD EPYC, Intel Xeon).", "PBEsol points that settle a minimum, and its search for lower states, in the DFT code, 5 runs (81 atoms): 29 to 43 s each on one H100.", "PBEsol points that settle a saddle, and its search for lower states, in the DFT code, 4 runs (81 atoms): 32 to 72 s each on one H100.", "PBEsol single point of a clean slab, with the search for lower states, in the DFT code (80 atoms): 296 s on 16 vCPUs (AMD EPYC).", "PBEsol states of a free atom in the DFT code (1 atoms): 12 s on 8 vCPUs (AMD EPYC).", "PBEsol single points for the adatom's vibrations in the DFT code, 6 runs (81 atoms): 19 to 38 s each on one H100.", "r²SCAN+rVV10 single point of a clean slab, with the search for lower states, in the DFT code (80 atoms): 978 s on 16 vCPUs (AMD EPYC).", "r²SCAN+rVV10 states of a free atom in the DFT code (1 atoms): 58 s on 8 vCPUs (AMD EPYC).", "r²SCAN+rVV10 points that settle a minimum, and its search for lower states, in the DFT code, 3 runs (81 atoms): 53 to 56 s each on one H100.", "r²SCAN+rVV10 points that settle a saddle, and its search for lower states, in the DFT code, 4 runs (81 atoms): 64 to 92 s each on one H100.", "RPBE relaxation of a bulk metal in the DFT code (1 atoms): 8 s on 8 vCPUs (AMD EPYC).", "RPBE relaxation of a clean slab, 2 runs (80 atoms): 104 to 449 s each on 16 vCPUs (AMD EPYC).", "RPBE single point of a clean slab, with the search for lower states, in the DFT code (80 atoms): 444 s on 16 vCPUs (AMD EPYC).", "RPBE states of a free atom in the DFT code (1 atoms): 14 s on 8 vCPUs (AMD EPYC).", "RPBE points that settle a minimum, and its search for lower states, in the DFT code, 3 runs (81 atoms): 29 to 49 s each on one H100.", "RPBE points that settle a saddle, and its search for lower states, in the DFT code, 4 runs (81 atoms): 32 to 58 s each on one H100."]}